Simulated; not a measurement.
{"formula": "La2Mg4CoPt", "space_group": "Amm2", "property": "Bader charges", "method": {"name": "r²SCAN, with Bader's analysis of the density", "program": "our DFT code", "known_error": "In our tests on over 100 crystals, our DFT code's and VASP's mean charges of an element differed by 0.01 e in the median, and by about 0.3 e at most, in perchlorates, where our DFT code's match a calculation with all the electrons."}, "notes": ["Sites are numbered by element in the order of the structure's list, and are given only where an element's atoms differ by 0.05 e or more.", "A Bader charge is not an oxidation state: in a salt it's usually smaller, and in an alloy it also counts how the atoms share the space.", "Our own script averages the atoms' charges, and gives any maximum of the density on a bond between two like atoms of a non-metal or metalloid to those atoms.", "Electrons between the atoms, as in an electride, count as an atom's unless the density has a maximum there.", "The values leave out spin–orbit coupling.", "The remaining notes are on the crystal's structure and ground state.", "r²SCAN puts the magnetic metals Cr, Fe and Co too low in energy beside many of their compounds, so one that has been made can seem unstable, most of all where that element is among its competing phases.", "r²SCAN can give a metal moments that are too large, or that the real one lacks, and can choose the wrong order."], "structure": {"cell": {"a": 8.472, "b": 4.258, "c": 10.389}, "sites": [["La", "2a", 0, 0, 0], ["La", "2b", 0.5, 0, 0.1158], ["Mg", "4c", 0.1953, 0, 0.7133], ["Mg", "4c", 0.306, 0, 0.4], ["Co", "2a", 0, 0, 0.284], ["Pt", "2b", 0.5, 0, 0.8282]], "relaxed_in": "r²SCAN", "starting_structure": "a calculated one from the Open Quantum Materials Database"}, "values": {"mean_charges_e": {"La": 1.11, "Mg": 0.98, "Co": -2.88, "Pt": -3.28}, "charges_of_unlike_sites_e": {"La1": 1.0, "La2": 1.23}, "mean_basin_volumes_Å3": {"La": 26.9, "Mg": 12.6, "Co": 39.8, "Pt": 43.1}}, "ground_state": {"method": "r²SCAN", "program": "our DFT code", "energy_above_hull_meV_per_atom": 60, "magnetic_order": "ferromagnetic"}, "run_times": {"this_property": ["Our DFT code, r²SCAN single point with Bader charges (8 atoms, 600 k-points, spin-polarised): 59 s on 16 vCPUs (AMD EPYC)."]}}